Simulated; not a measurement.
{"formula": "DyPoBr", "space_group": "Pmmn", "property": "refractive index and optical absorption", "method": {"name": "r²SCAN+rVV10 by independent particles, moved to HSE06's gap, without excitons, local fields, phonons or spin–orbit coupling", "program": "our DFT code", "known_error": "We have no test with 4f electrons held in the core, and in our tests on 54 other crystals with direct gaps over 1.2 eV, it missed the refractive index measured below the gap by 3% on average."}, "notes": ["Local fields would lower the index and the absorption most for light polarised perpendicular to its layers. In our tests on four layered semiconductors, that index less the one within the layers was 0.2 to 0.6 too high, so a large birefringence may be half the real one, and a small one many times too small or of the wrong sign. If p, d or f levels of Po form a band edge, spin–orbit coupling mixes them, which can brighten a weak or forbidden transition, though not one that parity forbids, and can shrink the spread between polarisations. The 4f electrons of Dy are held in the core, so every transition from or to them is missing, and the real crystal can absorb light below these onsets.", "The onsets share the error of HSE06's gap. We have no test against measurement on compounds of Po or At, and in our tests on 56 of Tl, Pb or Bi, HSE06 without spin–orbit coupling missed the measured gap by 0.5 eV on average, and was usually too wide.", "The remaining notes are on the crystal's structure and ground state.", "Nearly all the compounds of Po from which the hull is built are copies of like elements' compounds, so a missing competing phase is likelier than usual.", "Dy is calculated as trivalent, with its 4f electrons held in the core, so their moment and levels are left out. Its PAW file is pslibrary's, regenerated with an added f projector that was set by agreement with VASP.", "Without spin–orbit coupling, the gap in r²SCAN+rVV10 of a compound of Pb, Bi or Po can be far wider than the real one, as it is in PbTe and Bi₂Te₃.", "With spin–orbit coupling a gap in r²SCAN+rVV10 is usually too narrow, so it needn't be nearer the real one than the gap without.", "The ground state's values with spin–orbit coupling are our DFT code's without it, plus the changes that VASP finds in r²SCAN, since our DFT code can't add it with our PAW files that hold 4f electrons in the core."], "caution": "Some of these results are doubtful; see the notes after them.", "values": {"refractive_index_at_long_wavelengths": 2.55, "electronic_permittivity": 6.52, "refractive_index_at_589_nm": 2.94, "refractive_index_at_589_nm_by_polarisation": {"along a": 2.93, "along b": 3.31, "along c": 2.53}, "birefringence_at_long_wavelengths": 0.432, "birefringence_at_589_nm": 0.78, "abbe_number": null, "onset_of_direct_absorption_at_1_per_μm_eV": 2.41, "onset_above_band_gap_eV": 1.01, "onset_of_direct_absorption_at_10_per_μm_eV": 2.63, "direct_absorption_at_589_nm_per_μm": 0.046, "efficiency_of_an_ideal_solar_cell_0.5_μm_thick_by_direct_absorption_percent": 7.8}, "structure": {"origin_choice": 2, "cell": {"a": 4.23, "b": 6.208, "c": 8.169}, "sites": [["Dy", "2a", 0.25, 0.25, 0.1444], ["Po", "2b", 0.25, 0.75, 0.1421], ["Br", "2b", 0.25, 0.75, 0.6291]], "relaxed_in": "r²SCAN+rVV10", "starting_structure": "a calculated one, made by putting other elements into a structure from the Materials Project or the Crystallography Open Database, with its cell estimated from like compounds, by learned potentials and a fit to DFT's volumes"}, "ground_state": {"method": "r²SCAN+rVV10", "program": "our DFT code", "energy_above_hull_meV_per_atom": 31, "magnetic_order_without_4f_moments": "none"}, "notes_on_the_results": {"notes": ["Every transition is moved up by 0.33 eV, which makes the least direct gap 1.68 eV, as in HSE06. The band gap in HSE06 is 1.40 eV, and without phonons nothing is absorbed between the two.", "The transition across r²SCAN+rVV10's least direct gap, at Γ, is forbidden or nearly so: its Kane energy 2|p|²/m is under 0.01 eV. The first transition at that point whose mean Kane energy is 1 eV or more lies 0.77 eV higher.", "Direct absorption that is under 1 per μm, but can still matter in a thick piece, begins at the least direct gap of 1.68 eV.", "Some polarisation reaches 1 per μm at 2.39 eV, and at 2.87 eV all of them do, a spread of 0.48 eV. By axis, it is first reached at 2.49 eV along a, 2.39 eV along b and 2.87 eV along c.", "Up to 9 eV, the mean ε₂, smoothed by 0.1 eV, has peaks of 8.5 at 3.0 eV, 7.2 at 6.2 eV and 7.4 at 7.0 eV.", "Light of 589 nm lies above the direct gap, so the index there is the real part of a complex one, which we haven't tested and which can change fast with the wavelength. The mean index rises by 0.6383 from 656 to 486 nm, for an Abbe number of 3.0, which doesn't count, since the crystal absorbs at or near those wavelengths.", "Sunlight (AM1.5G) offers 32.9 mA/cm² above the band gap of 1.40 eV, of which a film 500 nm thick on a mirror, with no reflection at its front, absorbs 8.0 by direct transitions. With only the radiative loss of a perfect absorber with that gap, a film's efficiency would be 7.8%.", "Spin–orbit coupling, which is left out, narrows the least direct gap by an estimated 0.43 eV, and may move the onsets by as much. The absorption at 589 nm could then be much stronger. A solar cell's efficiency could be far from this one.", "The remaining notes are on the crystal's structure and ground state.", "The ground state's band edges weren't searched for again with spin–orbit coupling, so its gap with that may be too wide."]}, "run_times": {"this_property": ["Our DFT code, HSE06 single point with band energies (6 atoms, 108 k-points, bands at 2 k-points): 2.2 min on 16 vCPUs (Intel Xeon).", "Our DFT code, r²SCAN+rVV10 single point with independent-particle optics, 2 runs (6 atoms, 90 k-points): 21 s (1 k-point for the optics, 21 empty bands) and 3.7 min (47 empty bands, k·p interpolation between the k-points) on 4 vCPUs (Intel Xeon).", "Together these used 52 vCPU-minutes."]}}